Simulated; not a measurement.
{"formula": "SrGd2F8", "space_group": "C2/m", "property": "Bader charges", "method": {"name": "r²SCAN, with Bader's analysis of the density", "program": "our DFT code", "known_error": "In our tests on over 100 crystals, our DFT code's and VASP's mean charges of an element differed by 0.01 e in the median, and by about 0.3 e at most, in perchlorates, where our DFT code's match a calculation with all the electrons."}, "notes": ["A Bader charge is not an oxidation state: in a salt it's usually smaller, and in an alloy it also counts how the atoms share the space.", "Our own script averages the atoms' charges, and gives any maximum of the density on a bond between two like atoms of a non-metal or metalloid to those atoms.", "The remaining notes are on the crystal's structure and ground state.", "The gap of a halide in r²SCAN is typically 25 to 35% too narrow, by our tests.", "r²SCAN can choose the wrong magnetic order, or give one to a crystal that really has none."], "caution": "The crystal's structure or ground state is in some doubt; see the notes after the results.", "structure": {"cell": {"a": 6.989, "b": 10.38, "c": 4.256, "beta": 102.39}, "sites": [["Sr", "2a", 0, 0, 0], ["Gd", "4h", 0, 0.3217, 0.5], ["F", "4g", 0, 0.2433, 0], ["F", "4i", 0.3752, 0, 0.201], ["F", "8j", 0.1885, 0.1343, 0.5729]], "relaxed_in": "r²SCAN", "starting_structure": "a calculated one, made by putting other elements into a structure from the Materials Project or the Crystallography Open Database and relaxing it with the learned potential PET-OMat"}, "values": {"mean_charges_e": {"Sr": 1.77, "Gd": 2.35, "F": -0.81}, "mean_basin_volumes_Å3": {"Sr": 16.8, "Gd": 13.6, "F": 13.4}}, "ground_state": {"method": "r²SCAN", "program": "our DFT code", "energy_above_hull_meV_per_atom": 26, "magnetic_order": "antiferromagnetic", "kind_of_order_is_decided_in_this_method": false}, "notes_on_the_results": {"notes": ["The remaining notes are on the crystal's structure and ground state.", "The magnetic order is undecided, since the lowest states are too close to rank with confidence.", "The gap depends on the order: in r²SCAN and on the same k-points, another state, with a net moment of 14.0 μB per formula unit, has a gap that is 0.11 eV narrower."]}, "run_times": {"this_property": ["Our DFT code, r²SCAN single point with Bader charges (11 atoms, 270 k-points, spin-polarised): 58 s on 16 vCPUs (Intel Xeon)."]}}